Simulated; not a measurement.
{"formula": "Cr2MnNi9", "space_group": "P4/mmm", "property": "Bader charges", "method": {"name": "r²SCAN, with Bader's analysis of the density", "program": "our DFT code", "known_error": "In our tests on over 100 crystals, our DFT code's and VASP's mean charges of an element differed by 0.01 e in the median, and by about 0.3 e at most, in perchlorates, where our DFT code's match a calculation with all the electrons."}, "notes": ["Sites are numbered by element in the order of the structure's list, and are given only where an element's atoms differ by 0.05 e or more.", "A Bader charge is not an oxidation state: in a salt it's usually smaller, and in an alloy it also counts how the atoms share the space.", "Our own script averages the atoms' charges, and gives any maximum of the density on a bond between two like atoms of a non-metal or metalloid to those atoms.", "Electrons between the atoms, as in an electride, count as an atom's unless the density has a maximum there.", "The remaining notes are on the crystal's structure and ground state.", "r²SCAN puts the magnetic metals Cr, Fe and Co too low in energy beside many of their compounds, so one that has been made can seem unstable, most of all where that element is among its competing phases.", "r²SCAN can give a metal moments that are too large, or that the real one lacks, and can choose the wrong order."], "structure": {"cell": {"a": 3.533, "c": 10.624}, "sites": [["Cr", "2g", 0, 0, 0.3335], ["Mn", "1a", 0, 0, 0], ["Ni", "1c", 0.5, 0.5, 0], ["Ni", "2e", 0, 0.5, 0.5], ["Ni", "2h", 0.5, 0.5, 0.3345], ["Ni", "4i", 0, 0.5, 0.1681]], "relaxed_in": "r²SCAN", "starting_structure": "a calculated one from the Alexandria database"}, "values": {"mean_charges_e": {"Cr": 0.84, "Mn": 0.68, "Ni": -0.26}, "charges_of_unlike_sites_e": {"Ni1": -0.22, "Ni2": -0.28, "Ni3": -0.28, "Ni4": -0.25}, "mean_basin_volumes_Å3": {"Cr": 9.7, "Mn": 10.0, "Ni": 11.5}}, "ground_state": {"method": "r²SCAN", "program": "our DFT code", "energy_above_hull_meV_per_atom": 24, "magnetic_order": "ferromagnetic"}, "run_times": {"this_property": ["Our DFT code, r²SCAN single point with Bader charges (12 atoms, 726 k-points, spin-polarised): 53 s on 16 vCPUs (AMD EPYC)."]}}